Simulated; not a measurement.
{"material": "Nb on CdSe(000-1)", "family": "semiconductors under one contact", "design": {"semiconductor": "CdSe", "face": "(000-1)", "contact": "Nb"}, "name": "Nb on CdSe(000-1)", "semiconductor": "CdSe", "semiconductor_face": "(000-1)", "contact": "Nb", "contact_structure": "bcc", "contact_space_group": "Im-3m", "spin": "none, so any magnetic order is left out", "terminating_element": null, "segregated_element": null, "method": "Periodic cells of alternating semiconductor and contact, each with two interfaces and its own orientation of the contact, which takes the strain. The learned potential PET-MAD chose each cell's endings and arrangement. Our DFT code then relaxed all but the semiconductor's middle in r²SCAN (PAW, 480 eV). A barrier joins r²SCAN's Fermi level to the bulk's HSE06 band edges through the electrostatic potential in that middle, with spin–orbit coupling in the valence edge. It is the named face's, and the interface energy is the mean of that face's and the opposite one's. The interface energy is against the bulk semiconductor and the strained contact, whose strain energy is the learned potential's, at the chemical potentials given, which are in the middle of any range that is left free, and against the pure element for any added atoms. That with no reservoir has each cell at the potentials that favour it least, of those that the two crystals allow. A relaxation has settled once its forces are under 0.12 eV/Å and the next step promises under 0.03 eV, or once they are under 0.35 eV/Å and two steps have gained under 0.03 eV.", "check_against_measurements": {"summary": "The calculated electron barriers were compared with 84 published values, for cleanly laid metals and a few silicides on 16 semiconductors, and their difference between two semiconductors under one contact was 0.42 eV off (root mean square), or 0.38 eV without two partly finished cases. Diamond, SiC, GaN and ZnO were then set aside, as their barriers had been 0.6 to 1.2 eV off in separate checks of changing the contact, and on the other eleven it was 0.30 eV off, against 0.58 eV for predicting none, with barriers that were 0.16 eV too low on average, and nearly 0.4 eV on ZnS, ZnTe and CdTe. The difference between two contacts on one III–V crystal was worse than predicting none, and so was that between two nitrides or other such compounds on Si or Ge. On Ge, counting a later comparison, six of the seven contacts that were calculated under 0.35 eV measure 0.49 to 0.60. The ordered alloys, InAs, GaSb, AlSb, AlP, BP, BAs, BeTe, CdSe, the polar faces of CdS, compound contacts on any of these but Si and Ge, hole barriers, interface energies and the effect of changing the face are unchecked.", "properties": {"electron barrier": {"bar": "missed, with an error in a change of 0.42 eV, against a bar of 0.40 and 1.50 for predicting no change, once two partly finished cases are counted", "least_change_taken_as_resolved": "0.45 eV"}}, "failed": {"a barrier's change between two contacts on one III–V crystal": "an error in a change of 0.22 eV, against a bar of 0.40 and 0.17 for predicting no change", "a barrier's change between two nitrides or other such compounds on Si or Ge": "an error in a change of 0.36 eV, against a bar of 0.40 and 0.26 for predicting no change"}}, "notes": ["on this polar face the barrier is rough, as the potential's slope in the semiconductor's middle is followed in a straight line to the face", "every interface is clean and at 0 K; the search lets the outer 3 to 4 Å of each crystal mix, which for a reactive metal can take up most or all of the contact, as that may be only 11 Å thick", "the search is short and can miss the lowest arrangement, and the barriers have no image lowering or band bending", "the k-mesh is shifted to leave out the zone's centre, so states at a band's very edge aren't sampled; a negative barrier means that the Fermi level lies in the band, and its size is rough", "VASP supplied the band edges' small steps from the k-mesh to the true extrema, and the spin–orbit shift", "the search could add or remove outer atoms, so the element that meets the contact needn't be the one that usually ends this face"], "caution": "Some of these results are doubtful; see the notes after them.", "electron_barrier_eV": 0.04, "hole_barrier_eV": 1.37, "hse06_band_gap_eV": 1.41, "interface_energy_J_per_m2": 0.06, "interface_energy_with_no_reservoir_J_per_m2": 0.59, "values_are": "means over the cells", "cells_without_a_result": 0, "barrier_standard_error_eV": 0.08, "barrier_standard_error_is": "from the 0.14 eV by which such a contact's cells usually scatter", "chemical_potentials_against_the_elements_eV": {"Cd": -0.76, "Se": -0.76, "Nb": 0.0}, "cells": [{"contact_face": "(110)", "contact_strains_percent": [2.4, -4.3], "area_angstrom2": 98.1, "formula": "Cd41Nb78Se50", "electron_barrier_eV": -0.07, "hole_barrier_eV": 1.48, "interface_energy_J_per_m2": -0.06, "rough_electron_barrier_at_the_opposite_face_eV": -0.35, "k_mesh": [4, 2, 1], "largest_force_eV_per_angstrom": 0.115, "relaxation_settled": true, "thickest_mixed_layer_angstrom": 0.6, "contact_atoms": 78, "contact_atoms_over_3.6_angstrom_from_the_semiconductors": 48, "structure_from_the_learned_potential": {"lattice_angstrom": [[-4.346, 7.528, 0.0], [-8.692, -7.528, 0.0], [1.262, -3.986, 40.216]], "species": ["Nb", "Nb", "Nb", "Nb", "Nb", "Nb", "Nb", "Nb", "Nb", "Nb", "Nb", "Nb", "Nb", "Se", "Nb", "Nb", "Nb", "Nb", "Nb", "Nb", "Nb", "Nb", "Nb", "Nb", "Nb", "Nb", "Se", "Se", "Se", "Se", "Se", "Se", "Se", "Cd", "Cd", "Cd", "Cd", "Cd", "Cd", "Se", "Se", "Se", "Se", "Se", "Se", "Cd", "Cd", "Cd", "Cd", "Cd", "Cd", "Se", "Se", "Se", "Se", "Se", "Se", "Cd", "Cd", "Cd", "Cd", "Cd", "Cd", "Se", "Se", "Se", "Se", "Se", "Se", "Cd", "Cd", "Cd", "Cd", "Cd", "Cd", "Se", "Se", "Se", "Se", "Se", "Se", "Cd", "Cd", "Cd", "Cd", "Cd", "Cd", "Se", "Se", "Se", "Se", "Se", "Se", "Cd", "Cd", "Cd", "Cd", "Cd", "Cd", "Se", "Se", "Se", "Se", "Se", "Se", "Cd", "Cd", "Cd", "Cd", "Cd", "Nb", "Se", "Se", "Se", "Se", "Se", "Se", "Nb", "Nb", "Nb", "Nb", "Nb", "Nb", "Nb", "Nb", "Nb", "Nb", "Nb", "Nb", "Nb", "Nb", "Nb", "Nb", "Nb", "Nb", "Nb", "Nb", "Nb", "Nb", "Nb", "Nb", "Nb", "Nb", "Nb", "Nb", "Nb", "Nb", "Nb", "Nb", "Nb", "Nb", "Nb", "Nb", "Nb", "Nb", "Nb", "Nb", "Nb", "Nb", "Nb", "Nb", "Nb", "Nb", "Nb", "Nb", "Nb", "Nb", "Nb", "Nb"], "cartesian_positions_angstrom": [[-2.513, 2.4, -16.387], [-8.422, -4.637, -16.327], [-10.781, -2.287, -16.245], [-8.111, -1.674, -16.19], [-5.451, -1.103, -16.126], [-2.801, -0.528, -16.154], [-0.095, -0.01, -16.169], [-7.442, 4.097, -16.061], [-5.161, 1.785, -16.089], [-7.849, 1.24, -16.065], [-4.784, 4.685, -16.098], [-5.785, -4.017, -16.059], [-10.502, 0.604, -16.066], [-1.548, 1.313, -14.279], [-9.435, -3.572, -14.101], [-3.494, 3.476, -13.84], [-4.213, -2.277, -13.742], [-6.921, -2.803, -13.777], [-6.702, 0.07, -13.736], [-9.299, -0.604, -13.753], [-11.863, -1.302, -13.745], [-4.023, 0.556, -13.716], [-7.607, -5.964, -13.715], [-5.838, 6.042, -13.705], [-6.201, 2.922, -13.624], [-9.066, 2.37, -13.607], [-10.501, -2.639, -11.974], [-5.418, -1.072, -11.853], [-0.066, -0.044, -11.871], [-6.581, -4.485, -11.839], [-6.975, 4.554, -11.812], [-8.252, 0.785, -11.761], [-4.395, 2.25, -11.75], [-4.382, 0.098, -9.445], [-2.209, 3.777, -9.408], [-6.585, 3.822, -9.189], [-13.025, -0.034, -9.221], [-8.649, -0.01, -9.172], [-6.485, -3.793, -9.181], [-10.853, 1.212, -8.404], [-4.397, -2.406, -8.418], [-8.693, -2.536, -8.474], [-6.499, 1.317, -8.417], [-4.347, 4.99, -8.437], [-2.186, 1.276, -8.514], [-10.865, 1.255, -5.757], [-4.346, -2.509, -5.757], [-8.692, -2.509, -5.757], [-6.519, 1.255, -5.757], [-4.346, 5.018, -5.757], [-2.173, 1.255, -5.757], [-8.692, 0.0, -4.877], [-6.519, 3.764, -4.877], [-6.519, -3.764, -4.877], [-4.346, 0.0, -4.877], [-10.865, -3.764, -4.877], [0.0, 0.0, -4.877], [-8.692, 0.0, -2.212], [-6.519, 3.764, -2.212], [-6.519, -3.764, -2.212], [-4.346, 0.0, -2.212], [-10.865, -3.764, -2.212], [0.0, 0.0, -2.212], [-10.865, 1.255, -1.332], [-4.346, -2.509, -1.332], [-8.692, -2.509, -1.332], [-6.519, 1.255, -1.332], [-4.346, 5.018, -1.332], [-2.173, 1.255, -1.332], [-10.865, 1.255, 1.332], [-4.346, -2.509, 1.332], [-8.692, -2.509, 1.332], [-6.519, 1.255, 1.332], [-4.346, 5.018, 1.332], [-2.173, 1.255, 1.332], [-8.692, 0.0, 2.212], [-6.519, 3.764, 2.212], [-6.519, -3.764, 2.212], [-4.346, 0.0, 2.212], [-10.865, -3.764, 2.212], [0.0, 0.0, 2.212], [-8.692, 0.0, 4.877], [-6.519, 3.764, 4.877], [-6.519, -3.764, 4.877], [-4.346, 0.0, 4.877], [-10.865, -3.764, 4.877], [0.0, 0.0, 4.877], [-10.865, 1.255, 5.757], [-4.346, -2.509, 5.757], [-8.692, -2.509, 5.757], [-6.519, 1.255, 5.757], [-4.346, 5.018, 5.757], [-2.173, 1.255, 5.757], [-10.852, 1.235, 8.373], [-4.317, -2.549, 8.38], [-8.781, -2.428, 8.405], [-6.439, 1.257, 8.367], [-4.304, 5.05, 8.438], [-2.109, 1.222, 8.405], [-6.6, -3.746, 9.097], [-8.626, 0.111, 9.319], [-4.339, -0.071, 9.318], [-2.165, 3.705, 9.38], [-6.488, 3.786, 9.38], [-8.646, -7.506, 9.445], [-7.539, -4.597, 11.417], [-5.167, -0.761, 11.746], [-7.658, 0.742, 11.765], [-1.719, 2.924, 11.933], [-6.526, 4.19, 11.96], [-8.482, -7.239, 12.165], [-5.033, -3.653, 12.342], [-3.786, 5.266, 12.413], [-8.349, -2.124, 12.436], [-2.312, -0.27, 12.477], [-10.336, 0.508, 12.578], [-4.662, 2.083, 12.639], [-6.558, -2.714, 14.309], [-6.227, 0.178, 14.336], [-3.853, -2.189, 14.328], [-8.585, 2.436, 14.364], [-5.514, 5.905, 14.41], [-0.935, 1.314, 14.433], [-3.253, 3.646, 14.452], [-8.877, -0.477, 14.468], [-9.269, -3.348, 14.522], [-6.97, -5.579, 14.493], [-3.592, 0.68, 14.539], [-11.565, -0.954, 14.547], [-5.966, 3.015, 14.643], [-5.398, -3.901, 16.762], [-5.07, -1.043, 16.787], [-2.058, 2.437, 16.837], [-7.723, -1.596, 16.83], [-7.421, 1.28, 16.84], [-10.071, 0.756, 16.846], [-7.112, 4.211, 16.846], [-10.408, -2.154, 16.874], [-12.746, 0.157, 16.859], [-2.388, -0.475, 16.854], [-8.063, -4.452, 16.867], [-4.397, 4.758, 16.884], [-4.75, 1.848, 16.897], [-0.872, 1.303, 19.224], [-3.577, 0.697, 19.248], [-3.907, -2.198, 19.224], [-6.556, -2.745, 19.244], [-9.222, -3.325, 19.254], [-3.225, 3.604, 19.256], [-5.912, 3.001, 19.267], [-6.242, 0.117, 19.27], [-8.887, -0.432, 19.272], [-11.561, -1.014, 19.242], [-5.568, 5.912, 19.213], [-8.573, 2.449, 19.253], [-6.877, -5.631, 19.242], [-2.029, 2.438, 21.61], [-4.724, 1.853, 21.7], [-5.077, -1.036, 21.698], [-7.711, -1.601, 21.718], [-10.388, -2.207, 21.672], [-4.399, 4.741, 21.594], [-7.084, 4.167, 21.655], [-7.384, 1.27, 21.696], [-10.029, 0.709, 21.667], [-12.73, 0.143, 21.564], [-2.423, -0.428, 21.561], [-5.39, -3.914, 21.676], [-8.04, -4.483, 21.658]]}, "structure_relaxed_in_r2scan": {"lattice_angstrom": [[-4.346, 7.528, 0.0], [-8.692, -7.528, 0.0], [1.27, -3.988, 40.198]], "species": ["Nb", "Nb", "Nb", "Nb", "Nb", "Nb", "Nb", "Nb", "Nb", "Nb", "Nb", "Nb", "Nb", "Se", "Nb", "Nb", "Nb", "Nb", "Nb", "Nb", "Nb", "Nb", "Nb", "Nb", "Nb", "Nb", "Se", "Se", "Se", "Se", "Se", "Se", "Se", "Cd", "Cd", "Cd", "Cd", "Cd", "Cd", "Se", "Se", "Se", "Se", "Se", "Se", "Cd", "Cd", "Cd", "Cd", "Cd", "Cd", "Se", "Se", "Se", "Se", "Se", "Se", "Cd", "Cd", "Cd", "Cd", "Cd", "Cd", "Se", "Se", "Se", "Se", "Se", "Se", "Cd", "Cd", "Cd", "Cd", "Cd", "Cd", "Se", "Se", "Se", "Se", "Se", "Se", "Cd", "Cd", "Cd", "Cd", "Cd", "Cd", "Se", "Se", "Se", "Se", "Se", "Se", "Cd", "Cd", "Cd", "Cd", "Cd", "Cd", "Se", "Se", "Se", "Se", "Se", "Se", "Cd", "Cd", "Cd", "Cd", "Cd", "Nb", "Se", "Se", "Se", "Se", "Se", "Se", "Nb", "Nb", "Nb", "Nb", "Nb", "Nb", "Nb", "Nb", "Nb", "Nb", "Nb", "Nb", "Nb", "Nb", "Nb", "Nb", "Nb", "Nb", "Nb", "Nb", "Nb", "Nb", "Nb", "Nb", "Nb", "Nb", "Nb", "Nb", "Nb", "Nb", "Nb", "Nb", "Nb", "Nb", "Nb", "Nb", "Nb", "Nb", "Nb", "Nb", "Nb", "Nb", "Nb", "Nb", "Nb", "Nb", "Nb", "Nb", "Nb", "Nb", "Nb", "Nb"], "cartesian_positions_angstrom": [[-2.536, 2.424, -16.331], [-8.433, -4.624, -16.276], [-10.781, -2.276, -16.228], [-8.096, -1.702, -16.176], [-5.459, -1.125, -16.125], [-2.825, -0.524, -16.14], [-0.083, 0.022, -16.178], [-7.458, 4.093, -16.074], [-5.174, 1.785, -16.087], [-7.832, 1.218, -16.09], [-4.792, 4.705, -16.104], [-5.772, -4.028, -16.077], [-10.487, 0.59, -16.094], [-1.532, 1.327, -14.265], [-9.439, -3.534, -14.043], [-3.529, 3.538, -13.817], [-4.208, -2.294, -13.715], [-6.916, -2.833, -13.718], [-6.695, 0.042, -13.739], [-9.29, -0.609, -13.755], [-11.878, -1.254, -13.772], [-4.018, 0.546, -13.696], [-7.578, -5.947, -13.687], [-5.858, 5.996, -13.702], [-6.207, 2.883, -13.626], [-9.078, 2.357, -13.639], [-10.536, -2.574, -11.94], [-5.43, -1.096, -11.825], [-0.122, -0.026, -11.856], [-6.554, -4.523, -11.798], [-6.963, 4.531, -11.799], [-8.219, 0.807, -11.764], [-4.365, 2.246, -11.729], [-4.392, 0.114, -9.461], [-2.21, 3.761, -9.45], [-6.571, 3.812, -9.194], [-13.029, -0.041, -9.228], [-8.668, -0.026, -9.213], [-6.472, -3.782, -9.174], [-10.853, 1.21, -8.388], [-4.379, -2.396, -8.399], [-8.697, -2.544, -8.454], [-6.517, 1.306, -8.397], [-4.336, 4.98, -8.415], [-2.188, 1.274, -8.489], [-10.865, 1.255, -5.757], [-4.346, -2.509, -5.757], [-8.692, -2.509, -5.757], [-6.519, 1.255, -5.757], [-4.346, 5.018, -5.757], [-2.173, 1.255, -5.757], [-8.692, 0.0, -4.877], [-6.519, 3.764, -4.877], [-6.519, -3.764, -4.877], [-4.346, 0.0, -4.877], [-10.865, -3.764, -4.877], [0.0, 0.0, -4.877], [-8.692, 0.0, -2.212], [-6.519, 3.764, -2.212], [-6.519, -3.764, -2.212], [-4.346, 0.0, -2.212], [-10.865, -3.764, -2.212], [0.0, 0.0, -2.212], [-10.865, 1.255, -1.332], [-4.346, -2.509, -1.332], [-8.692, -2.509, -1.332], [-6.519, 1.255, -1.332], [-4.346, 5.018, -1.332], [-2.173, 1.255, -1.332], [-10.865, 1.255, 1.332], [-4.346, -2.509, 1.332], [-8.692, -2.509, 1.332], [-6.519, 1.255, 1.332], [-4.346, 5.018, 1.332], [-2.173, 1.255, 1.332], [-8.692, 0.0, 2.212], [-6.519, 3.764, 2.212], [-6.519, -3.764, 2.212], [-4.346, 0.0, 2.212], [-10.865, -3.764, 2.212], [0.0, 0.0, 2.212], [-8.692, 0.0, 4.877], [-6.519, 3.764, 4.877], [-6.519, -3.764, 4.877], [-4.346, 0.0, 4.877], [-10.865, -3.764, 4.877], [0.0, 0.0, 4.877], [-10.865, 1.255, 5.757], [-4.346, -2.509, 5.757], [-8.692, -2.509, 5.757], [-6.519, 1.255, 5.757], [-4.346, 5.018, 5.757], [-2.173, 1.255, 5.757], [-10.849, 1.228, 8.396], [-4.316, -2.548, 8.402], [-8.777, -2.421, 8.429], [-6.443, 1.234, 8.388], [-4.298, 5.022, 8.465], [-2.09, 1.205, 8.428], [-6.596, -3.75, 9.082], [-8.632, 0.103, 9.332], [-4.331, -0.076, 9.322], [-2.15, 3.687, 9.37], [-6.497, 3.771, 9.364], [-8.631, -7.543, 9.446], [-7.57, -4.581, 11.424], [-5.167, -0.759, 11.807], [-7.618, 0.798, 11.815], [-1.69, 2.896, 11.949], [-6.536, 4.224, 11.971], [-8.454, -7.253, 12.206], [-5.044, -3.633, 12.368], [-3.739, 5.251, 12.44], [-8.363, -2.088, 12.446], [-2.285, -0.277, 12.488], [-10.328, 0.58, 12.649], [-4.675, 2.068, 12.636], [-6.571, -2.691, 14.356], [-6.214, 0.142, 14.415], [-3.85, -2.194, 14.37], [-8.573, 2.453, 14.397], [-5.506, 5.889, 14.446], [-0.936, 1.339, 14.44], [-3.246, 3.619, 14.468], [-8.869, -0.452, 14.507], [-9.292, -3.327, 14.522], [-6.986, -5.53, 14.56], [-3.577, 0.659, 14.546], [-11.568, -0.936, 14.569], [-5.981, 3.029, 14.621], [-5.398, -3.878, 16.818], [-5.062, -1.024, 16.837], [-2.068, 2.43, 16.833], [-7.742, -1.596, 16.851], [-7.409, 1.29, 16.861], [-10.053, 0.764, 16.879], [-7.1, 4.201, 16.866], [-10.429, -2.158, 16.872], [-12.739, 0.158, 16.884], [-2.386, -0.466, 16.863], [-8.076, -4.452, 16.885], [-4.405, 4.749, 16.893], [-4.742, 1.856, 16.901], [-0.866, 1.296, 19.226], [-3.587, 0.715, 19.257], [-3.925, -2.191, 19.234], [-6.553, -2.746, 19.245], [-9.222, -3.345, 19.246], [-3.242, 3.608, 19.236], [-5.938, 3.018, 19.257], [-6.246, 0.113, 19.266], [-8.887, -0.441, 19.263], [-11.559, -1.027, 19.232], [-5.578, 5.93, 19.216], [-8.572, 2.446, 19.254], [-6.869, -5.632, 19.238], [-2.031, 2.438, 21.601], [-4.724, 1.879, 21.709], [-5.08, -1.039, 21.702], [-7.713, -1.616, 21.709], [-10.4, -2.218, 21.674], [-4.418, 4.768, 21.609], [-7.092, 4.177, 21.66], [-7.368, 1.272, 21.689], [-10.02, 0.688, 21.663], [-12.728, 0.135, 21.583], [-2.424, -0.408, 21.583], [-5.378, -3.934, 21.681], [-8.042, -4.499, 21.645]]}}, {"contact_face": "(110)", "contact_strains_percent": [5.8, 0.2], "area_angstrom2": 65.4, "formula": "Cd28Nb48Se34", "electron_barrier_eV": 0.17, "hole_barrier_eV": 1.24, "interface_energy_J_per_m2": 0.04, "rough_electron_barrier_at_the_opposite_face_eV": -0.73, "depth_of_the_deepest_atom_whose_bonding_differs_from_the_bulks_angstrom": 4.4, "k_mesh": [4, 4, 1], "largest_force_eV_per_angstrom": 0.062, "relaxation_settled": true, "thickest_mixed_layer_angstrom": 0.5, "contact_atoms": 48, "contact_atoms_over_3.6_angstrom_from_the_semiconductors": 28, "structure_from_the_learned_potential": {"lattice_angstrom": [[6.519, 3.764, 0.0], [-4.346, 7.528, 0.0], [0.78, 2.017, 39.64]], "species": ["Nb", "Nb", "Nb", "Nb", "Nb", "Nb", "Nb", "Nb", "Nb", "Nb", "Nb", "Nb", "Nb", "Nb", "Nb", "Nb", "Se", "Se", "Se", "Se", "Se", "Nb", "Cd", "Cd", "Cd", "Cd", "Se", "Se", "Se", "Se", "Cd", "Cd", "Cd", "Cd", "Se", "Se", "Se", "Se", "Cd", "Cd", "Cd", "Cd", "Se", "Se", "Se", "Se", "Cd", "Cd", "Cd", "Cd", "Se", "Se", "Se", "Se", "Cd", "Cd", "Cd", "Cd", "Se", "Se", "Se", "Se", "Cd", "Cd", "Cd", "Cd", "Se", "Se", "Se", "Se", "Cd", "Cd", "Cd", "Cd", "Se", "Se", "Se", "Se", "Nb", "Nb", "Nb", "Nb", "Nb", "Nb", "Nb", "Se", "Nb", "Nb", "Nb", "Nb", "Nb", "Nb", "Nb", "Nb", "Nb", "Nb", "Nb", "Nb", "Nb", "Nb", "Nb", "Nb", "Nb", "Nb", "Nb", "Nb", "Nb", "Nb", "Nb", "Nb"], "cartesian_positions_angstrom": [[-0.912, 6.597, -16.128], [1.553, 4.212, -16.102], [0.973, 1.452, -16.081], [4.529, 4.712, -16.08], [2.617, 9.901, -16.083], [2.094, 7.048, -16.079], [-0.347, 9.381, -16.069], [-1.452, 3.792, -16.039], [0.367, 5.391, -13.874], [-2.632, 5.025, -13.869], [-2.185, 7.812, -13.835], [0.826, 8.169, -13.856], [3.303, 5.85, -13.82], [5.742, 3.557, -13.817], [2.808, 2.996, -13.774], [-0.239, 2.652, -13.69], [-0.864, 6.609, -12.023], [1.834, 4.519, -11.876], [-2.07, 3.507, -11.839], [0.627, 0.984, -11.82], [0.176, 9.685, -11.828], [4.5, 4.7, -11.684], [-0.073, 7.613, -9.574], [-4.243, 7.47, -9.246], [2.026, 3.783, -9.184], [-2.15, 3.822, -9.087], [2.106, 8.742, -8.49], [2.198, 1.294, -8.426], [4.353, 4.978, -8.58], [-0.034, 5.165, -8.409], [2.173, 8.782, -5.757], [2.173, 1.255, -5.757], [4.346, 5.018, -5.757], [0.0, 5.018, -5.757], [4.346, 7.528, -4.877], [0.0, 7.528, -4.877], [0.0, 0.0, -4.877], [2.173, 3.764, -4.877], [4.346, 7.528, -2.212], [0.0, 7.528, -2.212], [0.0, 0.0, -2.212], [2.173, 3.764, -2.212], [2.173, 8.782, -1.332], [2.173, 1.255, -1.332], [4.346, 5.018, -1.332], [0.0, 5.018, -1.332], [2.173, 8.782, 1.332], [2.173, 1.255, 1.332], [4.346, 5.018, 1.332], [0.0, 5.018, 1.332], [4.346, 7.528, 2.212], [0.0, 7.528, 2.212], [0.0, 0.0, 2.212], [2.173, 3.764, 2.212], [4.346, 7.528, 4.877], [0.0, 7.528, 4.877], [0.0, 0.0, 4.877], [2.173, 3.764, 4.877], [2.173, 8.782, 5.757], [2.173, 1.255, 5.757], [4.346, 5.018, 5.757], [0.0, 5.018, 5.757], [2.219, 8.688, 8.348], [2.162, 1.274, 8.468], [4.406, 5.014, 8.377], [-0.001, 5.051, 8.406], [2.202, 3.854, 9.285], [2.157, 11.178, 9.277], [0.017, 7.539, 9.349], [4.372, 7.513, 9.356], [1.589, 10.102, 11.67], [2.695, 4.855, 11.722], [0.653, 7.365, 11.922], [3.652, 7.583, 11.917], [-2.217, 6.742, 12.529], [-0.737, 1.409, 12.544], [2.841, 2.337, 12.689], [0.027, 4.481, 12.697], [1.104, 0.787, 14.314], [2.228, 6.389, 14.339], [4.607, 3.694, 14.336], [2.881, 9.192, 14.386], [-1.346, 3.04, 14.465], [1.627, 3.632, 14.528], [-0.692, 6.089, 14.544], [0.303, 8.635, 14.921], [3.51, 5.078, 16.643], [-0.05, 1.841, 16.68], [1.635, 10.307, 16.721], [4.052, 7.98, 16.715], [2.962, 2.295, 16.725], [-1.992, 7.05, 16.773], [0.485, 4.672, 16.795], [1.184, 7.4, 16.935], [-0.677, 5.807, 19.045], [2.855, 9.102, 18.998], [-0.158, 8.643, 19.027], [-3.139, 8.174, 18.976], [4.748, 3.918, 18.962], [1.752, 3.442, 19.019], [-1.223, 2.976, 18.99], [2.375, 6.217, 19.078], [-1.897, 6.966, 21.288], [1.628, 10.263, 21.274], [2.98, 2.255, 21.275], [0.0, 1.785, 21.296], [3.548, 5.077, 21.289], [0.548, 4.614, 21.305], [4.088, 7.918, 21.3], [1.096, 7.448, 21.288]]}, "structure_relaxed_in_r2scan": {"lattice_angstrom": [[6.519, 3.764, 0.0], [-4.346, 7.528, 0.0], [0.781, 2.05, 39.563]], "species": ["Nb", "Nb", "Nb", "Nb", "Nb", "Nb", "Nb", "Nb", "Nb", "Nb", "Nb", "Nb", "Nb", "Nb", "Nb", "Nb", "Se", "Se", "Se", "Se", "Se", "Nb", "Cd", "Cd", "Cd", "Cd", "Se", "Se", "Se", "Se", "Cd", "Cd", "Cd", "Cd", "Se", "Se", "Se", "Se", "Cd", "Cd", "Cd", "Cd", "Se", "Se", "Se", "Se", "Cd", "Cd", "Cd", "Cd", "Se", "Se", "Se", "Se", "Cd", "Cd", "Cd", "Cd", "Se", "Se", "Se", "Se", "Cd", "Cd", "Cd", "Cd", "Se", "Se", "Se", "Se", "Cd", "Cd", "Cd", "Cd", "Se", "Se", "Se", "Se", "Nb", "Nb", "Nb", "Nb", "Nb", "Nb", "Nb", "Se", "Nb", "Nb", "Nb", "Nb", "Nb", "Nb", "Nb", "Nb", "Nb", "Nb", "Nb", "Nb", "Nb", "Nb", "Nb", "Nb", "Nb", "Nb", "Nb", "Nb", "Nb", "Nb", "Nb", "Nb"], "cartesian_positions_angstrom": [[-0.885, 6.575, -16.088], [1.568, 4.209, -16.072], [1.003, 1.448, -16.086], [4.545, 4.71, -16.067], [2.636, 9.897, -16.066], [2.112, 7.035, -16.063], [-0.329, 9.376, -16.05], [-1.436, 3.782, -16.024], [0.432, 5.374, -13.86], [-2.656, 4.997, -13.837], [-2.188, 7.8, -13.876], [0.851, 8.178, -13.846], [3.312, 5.885, -13.792], [5.792, 3.509, -13.812], [2.824, 3.002, -13.76], [-0.229, 2.648, -13.752], [-0.876, 6.601, -12.034], [1.902, 4.57, -11.829], [-2.008, 3.493, -11.824], [0.677, 1.054, -11.844], [0.228, 9.684, -11.795], [4.554, 4.685, -11.643], [-0.099, 7.63, -9.585], [-4.36, 7.465, -9.358], [2.035, 3.757, -9.178], [-2.183, 3.828, -9.108], [2.083, 8.757, -8.459], [2.131, 1.255, -8.417], [4.305, 5.011, -8.479], [-0.047, 5.162, -8.401], [2.173, 8.782, -5.757], [2.173, 1.255, -5.757], [4.346, 5.018, -5.757], [0.0, 5.018, -5.757], [4.346, 7.528, -4.877], [0.0, 7.528, -4.877], [0.0, 0.0, -4.877], [2.173, 3.764, -4.877], [4.346, 7.528, -2.212], [0.0, 7.528, -2.212], [0.0, 0.0, -2.212], [2.173, 3.764, -2.212], [2.173, 8.782, -1.332], [2.173, 1.255, -1.332], [4.346, 5.018, -1.332], [0.0, 5.018, -1.332], [2.173, 8.782, 1.332], [2.173, 1.255, 1.332], [4.346, 5.018, 1.332], [0.0, 5.018, 1.332], [4.346, 7.528, 2.212], [0.0, 7.528, 2.212], [0.0, 0.0, 2.212], [2.173, 3.764, 2.212], [4.346, 7.528, 4.877], [0.0, 7.528, 4.877], [0.0, 0.0, 4.877], [2.173, 3.764, 4.877], [2.173, 8.782, 5.757], [2.173, 1.255, 5.757], [4.346, 5.018, 5.757], [0.0, 5.018, 5.757], [2.178, 8.703, 8.374], [2.105, 1.258, 8.514], [4.389, 5.003, 8.403], [-0.041, 5.037, 8.433], [2.169, 3.838, 9.246], [2.118, 11.168, 9.332], [-0.032, 7.531, 9.32], [4.33, 7.508, 9.356], [1.525, 10.031, 11.793], [2.708, 4.871, 11.707], [0.666, 7.275, 11.911], [3.63, 7.592, 11.972], [-2.259, 6.716, 12.588], [-0.728, 1.39, 12.579], [2.881, 2.35, 12.649], [0.076, 4.474, 12.714], [1.106, 0.8, 14.382], [2.22, 6.356, 14.378], [4.609, 3.701, 14.409], [2.888, 9.152, 14.478], [-1.348, 3.02, 14.5], [1.652, 3.591, 14.555], [-0.695, 6.067, 14.586], [0.296, 8.6, 14.919], [3.495, 5.093, 16.68], [-0.036, 1.824, 16.703], [1.639, 10.301, 16.749], [4.096, 7.989, 16.74], [2.955, 2.319, 16.765], [-1.96, 7.072, 16.788], [0.516, 4.658, 16.808], [1.202, 7.42, 16.96], [-0.654, 5.817, 19.024], [2.877, 9.135, 18.986], [-0.123, 8.65, 19.036], [-3.102, 8.184, 18.968], [4.791, 3.923, 18.969], [1.764, 3.444, 19.008], [-1.212, 2.976, 18.996], [2.395, 6.238, 19.059], [-1.872, 6.971, 21.257], [1.666, 10.293, 21.254], [3.019, 2.27, 21.245], [0.019, 1.814, 21.268], [3.579, 5.1, 21.262], [0.567, 4.632, 21.258], [4.129, 7.925, 21.25], [1.122, 7.466, 21.258]]}}, {"contact_face": "(110)", "contact_strains_percent": [1.3, -6.9], "area_angstrom2": 65.4, "formula": "Cd28Nb51Se33", "electron_barrier_eV": 0.01, "hole_barrier_eV": 1.4, "interface_energy_J_per_m2": 0.21, "rough_electron_barrier_at_the_opposite_face_eV": -0.58, "depth_of_the_deepest_atom_whose_bonding_differs_from_the_bulks_angstrom": 3.4, "k_mesh": [4, 4, 1], "largest_force_eV_per_angstrom": 0.122, "relaxation_settled": true, "thickest_mixed_layer_angstrom": 0.5, "contact_atoms": 51, "contact_atoms_over_3.6_angstrom_from_the_semiconductors": 28, "structure_from_the_learned_potential": {"lattice_angstrom": [[6.519, 3.764, 0.0], [-4.346, 7.528, 0.0], [-0.514, -1.998, 40.493]], "species": ["Nb", "Nb", "Nb", "Nb", "Nb", "Nb", "Nb", "Nb", "Nb", "Nb", "Nb", "Nb", "Nb", "Nb", "Nb", "Nb", "Nb", "Nb", "Se", "Se", "Se", "Se", "Cd", "Cd", "Cd", "Cd", "Se", "Se", "Se", "Se", "Cd", "Cd", "Cd", "Cd", "Se", "Se", "Se", "Se", "Cd", "Cd", "Cd", "Cd", "Se", "Se", "Se", "Se", "Cd", "Cd", "Cd", "Cd", "Se", "Se", "Se", "Se", "Cd", "Cd", "Cd", "Cd", "Se", "Se", "Se", "Se", "Cd", "Cd", "Cd", "Cd", "Se", "Se", "Se", "Se", "Cd", "Cd", "Cd", "Cd", "Se", "Se", "Nb", "Nb", "Nb", "Nb", "Nb", "Nb", "Se", "Se", "Se", "Nb", "Nb", "Nb", "Nb", "Nb", "Nb", "Nb", "Nb", "Nb", "Nb", "Nb", "Nb", "Nb", "Nb", "Nb", "Nb", "Nb", "Nb", "Nb", "Nb", "Nb", "Nb", "Nb", "Nb", "Nb", "Nb", "Nb"], "cartesian_positions_angstrom": [[-2.144, 7.484, -16.453], [0.734, 2.47, -16.308], [2.66, 9.147, -16.348], [-0.429, 9.584, -16.336], [-0.677, 4.972, -16.319], [5.572, 4.14, -16.278], [1.005, 7.067, -16.277], [4.147, 6.632, -16.236], [2.426, 4.576, -16.23], [-2.286, 5.283, -14.061], [2.332, 2.162, -14.046], [-0.677, 7.318, -13.992], [-3.62, 7.65, -14.001], [-0.724, 2.554, -13.791], [1.114, 9.366, -13.841], [0.769, 4.889, -13.792], [2.605, 6.881, -13.775], [3.962, 4.329, -13.78], [-2.068, 3.778, -11.93], [2.119, 3.688, -11.928], [0.774, 7.306, -11.917], [5.793, 3.907, -11.927], [0.091, 7.485, -9.248], [6.459, 3.847, -9.257], [4.321, 7.582, -9.24], [2.194, 3.72, -9.228], [2.177, 8.865, -8.438], [2.21, 1.189, -8.499], [4.296, 5.078, -8.414], [0.019, 4.989, -8.435], [2.173, 8.782, -5.757], [2.173, 1.255, -5.757], [4.346, 5.018, -5.757], [0.0, 5.018, -5.757], [4.346, 7.528, -4.877], [0.0, 7.528, -4.877], [0.0, 0.0, -4.877], [2.173, 3.764, -4.877], [4.346, 7.528, -2.212], [0.0, 7.528, -2.212], [0.0, 0.0, -2.212], [2.173, 3.764, -2.212], [2.173, 8.782, -1.332], [2.173, 1.255, -1.332], [4.346, 5.018, -1.332], [0.0, 5.018, -1.332], [2.173, 8.782, 1.332], [2.173, 1.255, 1.332], [4.346, 5.018, 1.332], [0.0, 5.018, 1.332], [4.346, 7.528, 2.212], [0.0, 7.528, 2.212], [0.0, 0.0, 2.212], [2.173, 3.764, 2.212], [4.346, 7.528, 4.877], [0.0, 7.528, 4.877], [0.0, 0.0, 4.877], [2.173, 3.764, 4.877], [2.173, 8.782, 5.757], [2.173, 1.255, 5.757], [4.346, 5.018, 5.757], [0.0, 5.018, 5.757], [2.211, 8.886, 8.362], [1.999, 1.109, 8.408], [4.411, 4.962, 8.399], [-0.012, 4.975, 8.414], [0.007, 7.534, 9.147], [6.438, 3.714, 9.455], [-2.199, 3.763, 9.328], [2.204, 3.743, 9.475], [0.687, 7.664, 11.69], [2.292, 5.264, 11.818], [3.482, 2.587, 11.773], [3.928, 7.931, 11.905], [-2.492, 7.151, 12.376], [5.54, 5.354, 12.43], [2.216, 7.066, 14.184], [-0.918, 8.205, 14.186], [3.834, 4.533, 14.246], [0.419, 0.593, 14.385], [-2.6, 5.597, 14.489], [-1.027, 3.188, 14.51], [0.039, 5.718, 14.602], [1.173, 9.67, 14.681], [1.806, 2.854, 14.683], [2.004, 4.894, 16.608], [3.532, 2.377, 16.724], [3.75, 6.906, 16.724], [0.618, 7.415, 16.734], [5.211, 4.458, 16.768], [-2.474, 7.8, 16.86], [2.391, 9.481, 16.936], [-1.094, 5.254, 16.958], [0.382, 2.704, 16.949], [0.234, 0.475, 19.292], [0.744, 9.679, 19.256], [-0.937, 7.599, 19.22], [-1.233, 2.965, 19.304], [3.62, 4.636, 19.179], [1.942, 2.559, 19.255], [-2.64, 5.49, 19.346], [2.186, 7.142, 19.184], [0.512, 5.058, 19.231], [5.177, 4.438, 21.747], [3.495, 2.359, 21.72], [-2.531, 7.804, 21.726], [3.745, 6.93, 21.697], [2.064, 4.851, 21.701], [0.378, 2.768, 21.761], [2.278, 9.466, 21.689], [0.609, 7.366, 21.704], [-1.06, 5.27, 21.698]]}, "structure_relaxed_in_r2scan": {"lattice_angstrom": [[6.519, 3.764, 0.0], [-4.346, 7.528, 0.0], [-0.468, -2.014, 40.347]], "species": ["Nb", "Nb", "Nb", "Nb", "Nb", "Nb", "Nb", "Nb", "Nb", "Nb", "Nb", "Nb", "Nb", "Nb", "Nb", "Nb", "Nb", "Nb", "Se", "Se", "Se", "Se", "Cd", "Cd", "Cd", "Cd", "Se", "Se", "Se", "Se", "Cd", "Cd", "Cd", "Cd", "Se", "Se", "Se", "Se", "Cd", "Cd", "Cd", "Cd", "Se", "Se", "Se", "Se", "Cd", "Cd", "Cd", "Cd", "Se", "Se", "Se", "Se", "Cd", "Cd", "Cd", "Cd", "Se", "Se", "Se", "Se", "Cd", "Cd", "Cd", "Cd", "Se", "Se", "Se", "Se", "Cd", "Cd", "Cd", "Cd", "Se", "Se", "Nb", "Nb", "Nb", "Nb", "Nb", "Nb", "Se", "Se", "Se", "Nb", "Nb", "Nb", "Nb", "Nb", "Nb", "Nb", "Nb", "Nb", "Nb", "Nb", "Nb", "Nb", "Nb", "Nb", "Nb", "Nb", "Nb", "Nb", "Nb", "Nb", "Nb", "Nb", "Nb", "Nb", "Nb", "Nb"], "cartesian_positions_angstrom": [[-2.155, 7.471, -16.411], [0.717, 2.443, -16.297], [2.667, 9.152, -16.341], [-0.448, 9.569, -16.316], [-0.691, 4.964, -16.299], [5.565, 4.124, -16.29], [1.008, 7.062, -16.275], [4.139, 6.618, -16.24], [2.402, 4.567, -16.242], [-2.294, 5.298, -14.06], [2.306, 2.15, -14.028], [-0.654, 7.302, -13.97], [-3.648, 7.659, -13.989], [-0.775, 2.54, -13.812], [1.121, 9.343, -13.813], [0.787, 4.844, -13.773], [2.668, 6.87, -13.783], [3.905, 4.287, -13.786], [-1.953, 3.881, -11.915], [2.126, 3.65, -11.886], [0.859, 7.246, -11.916], [5.73, 3.92, -11.929], [0.07, 7.492, -9.318], [6.473, 3.823, -9.318], [4.314, 7.561, -9.255], [2.18, 3.728, -9.219], [2.168, 8.851, -8.429], [2.204, 1.185, -8.478], [4.312, 5.06, -8.401], [0.007, 5.004, -8.414], [2.173, 8.782, -5.757], [2.173, 1.255, -5.757], [4.346, 5.018, -5.757], [0.0, 5.018, -5.757], [4.346, 7.528, -4.877], [0.0, 7.528, -4.877], [0.0, 0.0, -4.877], [2.173, 3.764, -4.877], [4.346, 7.528, -2.212], [0.0, 7.528, -2.212], [0.0, 0.0, -2.212], [2.173, 3.764, -2.212], [2.173, 8.782, -1.332], [2.173, 1.255, -1.332], [4.346, 5.018, -1.332], [0.0, 5.018, -1.332], [2.173, 8.782, 1.332], [2.173, 1.255, 1.332], [4.346, 5.018, 1.332], [0.0, 5.018, 1.332], [4.346, 7.528, 2.212], [0.0, 7.528, 2.212], [0.0, 0.0, 2.212], [2.173, 3.764, 2.212], [4.346, 7.528, 4.877], [0.0, 7.528, 4.877], [0.0, 0.0, 4.877], [2.173, 3.764, 4.877], [2.173, 8.782, 5.757], [2.173, 1.255, 5.757], [4.346, 5.018, 5.757], [0.0, 5.018, 5.757], [2.174, 8.892, 8.385], [1.995, 1.172, 8.454], [4.361, 4.984, 8.426], [-0.026, 4.986, 8.432], [-0.023, 7.544, 9.148], [6.415, 3.735, 9.439], [-2.227, 3.781, 9.33], [2.164, 3.763, 9.463], [0.647, 7.653, 11.712], [2.213, 5.24, 11.845], [3.646, 2.667, 11.839], [3.953, 7.905, 11.948], [-2.476, 7.181, 12.421], [5.545, 5.366, 12.475], [2.195, 7.083, 14.223], [-0.917, 8.186, 14.236], [3.782, 4.641, 14.31], [0.418, 0.597, 14.449], [-2.609, 5.571, 14.489], [-1.038, 3.184, 14.529], [0.024, 5.728, 14.589], [1.159, 9.696, 14.665], [1.845, 2.867, 14.712], [2.07, 4.884, 16.666], [3.557, 2.378, 16.769], [3.783, 6.931, 16.758], [0.652, 7.38, 16.768], [5.244, 4.466, 16.795], [-2.465, 7.783, 16.877], [2.402, 9.469, 16.915], [-1.066, 5.246, 16.958], [0.41, 2.708, 16.984], [0.281, 0.445, 19.296], [0.782, 9.656, 19.24], [-0.91, 7.59, 19.198], [-1.198, 2.95, 19.314], [3.653, 4.614, 19.169], [1.968, 2.552, 19.269], [-2.597, 5.464, 19.327], [2.228, 7.132, 19.178], [0.534, 5.054, 19.205], [5.213, 4.416, 21.668], [3.535, 2.33, 21.672], [-2.488, 7.789, 21.667], [3.773, 6.896, 21.634], [2.084, 4.823, 21.653], [0.404, 2.756, 21.688], [2.307, 9.431, 21.607], [0.63, 7.335, 21.626], [-1.026, 5.263, 21.634]]}}], "notes_on_the_results": {"notes": ["in cells 1, 2 and 3 the two interfaces together are rich in the semiconductor's anions, as the search could choose among a face's endings and add atoms; a real contact with fewer to draw on could have another barrier", "at electron barriers under 0.16 eV the Fermi level is inside r²SCAN's own conduction band, whose electrons may hold the barrier up", "a negative interface energy may mean that the two crystals gain by reacting, or may come from where a free chemical potential was put in its range. The barrier is that of the arrangements found, and another search could give a different one", "the search could add or remove atoms at the chemical potentials given, as if from a reservoir, and the interface energy includes what that gained; had the two crystals been their only source, with pure elements left over, the same cells would give 0.59 J/m², or less if those elements reacted in turn", "the calculated gap is 0.2 to 0.4 eV narrower than the measured one"]}, "run_times": ["structure search with the learned potential PET-MAD, 3 runs (110 to 169 atoms): 374 to 573 s each on 16 vCPUs (AMD EPYC, Intel Xeon).", "r²SCAN relaxation in our DFT code (169 atoms): 388 s on 60 vCPUs (AMD EPYC).", "r²SCAN single point in our DFT code (169 atoms): 454 s on 60 vCPUs (AMD EPYC).", "r²SCAN relaxation in our DFT code, 2 runs (110 to 112 atoms): 426 to 631 s each on 16 vCPUs (Intel Xeon).", "r²SCAN single point in our DFT code, 2 runs (110 to 112 atoms): 248 to 280 s each on 16 vCPUs (AMD EPYC)."]}